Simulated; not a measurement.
{"title": "Os dissolved in Al", "series": ["Guests in Al, on the host's site", "Os in elemental metals, on the host's site"], "method": "Plane-wave PAW DFT in our DFT code, in a neutral periodic cell of the ideal crystal, of fixed size, at 0 K, with no zero-point energy or spin–orbit coupling. The learned potential PET-MAD-S 1.6 proposed starting structures, and gives none of the values. r²SCAN relaxed them with quicker settings: a 2×2×2 k-mesh, a smearing of 0.2 eV, coarser grids, larger cores for a host's late metals, and plane waves that fade out around 390 eV. r²SCAN's energies are single points at those structures, on a 9×9×9 mesh (interpolated from a coarser one) with that cutoff at 570 eV and a search for lower electronic and magnetic states, and are extrapolated from a smearing of 0.1 eV to none. PBEsol, RPBE and optB86b-vdW gave single points on the coarse mesh, with spin only where r²SCAN has moments and with those structures stretched to each one's own lattice, and take r²SCAN's correction for the mesh.", "definitions": "A solution energy is that of putting one guest atom in the crystal, and is positive where that costs energy. The guest comes from hexagonal close-packed Os. A removed host atom joins the host. A relaxation volume is by how much the defect would swell a free crystal, from the cell's pressure. The strain energy is roughly what that swelling would take off the solution energy, and hasn't been taken off. A route's highest saddle includes the making of any vacancy, and so is its activation energy in equilibrium, along its easiest direction. Routes and sites that aren't listed aren't compared, and may be lower.", "known_errors": "These solution energies haven't been checked against measurements. In metals, solutes' activation energies by vacancies were on average 6% off the measured ones, and their differences 74%. That misses our mark for the differences. In tests, a final mesh 1.6 times as dense moved 9 solution energies by 0.03 eV on average (0.9% of their size, and 0.06 eV at most). Cells of twice the size moved 15 solution energies by 0.05 eV on average (1.4% of their size, and 0.19 eV at most). VASP in our DFT code's place moved 9 solution energies by 0.01 eV on average (0.3% of their size, and 0.03 eV at most).", "host": {"name": "Al", "structure": "face-centred cubic", "space_group": "Fm-3m (225)", "r²SCAN lattice constants, Å": [3.995, 3.995, 3.995], "r²SCAN bulk modulus, GPa": 91, "supercell": "108 sites, at least 11.98 Å from their images"}, "sites": {"on the Al site": {"solution energy, eV": {"r²SCAN": -1.32, "PBEsol": -1.01, "RPBE": -1.04, "optB86b-vdW": -1.01}, "agreement": "r²SCAN, PBEsol, RPBE and optB86b-vdW put it from -1.32 to -1.01 eV, a spread of 23% of r²SCAN's value.", "in r²SCAN": {"guest's nearest atoms' distances, Å": {"Al": [2.76, 2.76, 2.76, 2.76, 2.76, 2.76, 2.76, 2.76, 2.76, 2.76, 2.76, 2.76]}, "guest's moment, μB": 0.0, "relaxation volume, Å³": -8.6, "those distances in the perfect crystal, Å": {"Al": [2.82, 2.82, 2.82, 2.82, 2.82, 2.82, 2.82, 2.82, 2.82, 2.82, 2.82, 2.82]}, "guest's distance from the site, Å": 0.0, "largest move of a host atom, Å": 0.07, "strain energy of the fixed cell, eV": 0.01, "atoms around the guest (x y z from it, Å)": "Al 0.00 -1.95 1.95; Al 1.95 -1.95 0.00; Al -1.95 -1.95 0.00; Al 0.00 -1.95 -1.95; Al 1.95 0.00 1.95; Al -1.95 0.00 1.95; Al 0.00 1.95 1.95; Al 1.95 0.00 -1.95; Al -1.95 1.95 0.00; Al 1.95 1.95 0.00; Al -1.95 0.00 -1.95; Al 0.00 1.95 -1.95"}}}, "compared": {"each route's highest saddle over the guest on its lowest site, eV": {"by vacancies": {"r²SCAN": 3.14, "PBEsol": 2.85, "RPBE": 2.55, "optB86b-vdW": 2.53}}}, "run_times": ["r²SCAN relaxation of the perfect supercell, in our DFT code (108 atoms): 19 s on 16 vCPUs (AMD EPYC).", "r²SCAN single points at the full cutoff, on the fine mesh with a search for lower electronic states, and on the coarse mesh, in our DFT code, 2 runs (108 atoms): 20 to 22 s each on one H100.", "single points in PBEsol, RPBE, optB86b-vdW, in our DFT code, 2 runs (108 atoms): 10 to 15 s each on one H100.", "relaxations of a reference crystal or molecule in each functional, in our DFT code, 4 runs (1 to 2 atoms): 6 to 20 s each on 8 vCPUs (AMD EPYC).", "a search for single sites' forms with the learned potential PET-MAD-S 1.6, which only proposes structures (108 atoms): 61 s on 4 vCPUs (AMD EPYC).", "r²SCAN relaxations of one site, in our DFT code (108 atoms): 68 s on 8 vCPUs (AMD EPYC 9755)."]}